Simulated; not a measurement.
{"formula": "Sn2SiS4", "space_group": "P2_1/c", "property": "band gap under pressure", "method": {"name": "r²SCAN+rVV10, from cells of slightly less and more volume with the shape and atoms relaxed, at 0 K", "program": "dft", "known_error": "In our tests of r²SCAN on nine mostly stiff crystals without moments, the gap's dE/d ln V was on average 1.0 eV from the measured one and its dE/dP 7 meV per GPa, though a soft crystal's error per GPa can be many times that."}, "notes": ["Its molecules, chains or layers are only weakly bound to one another, so the modulus, and any slope per GPa, is rough.", "The slopes leave out spin–orbit coupling, which can change them.", "The remaining notes are on the crystal's structure and ground state.", "The gap in r²SCAN+rVV10 is typically 20 to 30% too narrow, by our tests."], "values": {"gap_slope_with_pressure_meV_per_GPa": -158, "gap_slope_with_log_volume_eV": 3.34, "least_direct_gap_slope_with_log_volume_eV": 2.98, "hydrostatic_bulk_modulus_GPa": 21.1}, "structure": {"cell": {"a": 8.238, "b": 8.309, "c": 11.225, "beta": 117.19}, "sites": [["Sn", "4e", 0.0059, 0.2409, 0.3932], ["Sn", "4e", 0.4503, 0.1519, 0.6955], ["Si", "4e", 0.2946, 0.7152, 0.48], ["S", "4e", 0.0652, 0.6313, 0.9139], ["S", "4e", 0.2469, 0.5364, 0.599], ["S", "4e", 0.3037, 0.6199, 0.3058], ["S", "4e", 0.4516, 0.1792, 0.3961]], "relaxed_in": "r²SCAN+rVV10", "starting_structure": "a calculated one from the Materials Project"}, "ground_state": {"method": "r²SCAN+rVV10", "program": "dft", "energy_above_hull_meV_per_atom": 6, "band_gap_eV": 2.17, "band_gap_with_spin_orbit_eV": 2.15, "magnetic_order": "none"}, "notes_on_the_results": {"notes": ["With 2% less and more volume (steps of 0.02 in ln V), and the shape and atoms relaxed, the pressure changes by +0.46 and −0.39 GPa, which is a bulk modulus of 21.1 GPa. Each 1% of volume changes a by 0.36%, b by 0.42% and c by 0.22%, and the angles too.", "The r²SCAN+rVV10 gap changes by −69 meV when squeezed and by +65 meV when stretched, so dE/d ln V is 3.34 eV and dE/dP is −158.5 meV per GPa.", "The least direct gap changes by −61 meV when squeezed and by +58 meV when stretched, so its dE/d ln V is 2.98 eV and its dE/dP is −141.6 meV per GPa."]}, "run_times": {"this_property": ["r²SCAN+rVV10 relaxation in a fixed cell, 9 runs (28 atoms, 60 k-points): from 28 s (3 steps) to 69 s (6 steps) on 16 vCPUs (AMD EPYC), summing to 6.5 min.", "r²SCAN+rVV10 single point with band energies, 3 runs (28 atoms, 18 k-points, bands at 46 k-points): 20 to 24 s each on 16 vCPUs (AMD EPYC), summing to 65 s.", "Together these used 2.0 vCPU-hours."]}}